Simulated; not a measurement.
{"formula": "Ti3NbC2As2", "space_group": "P3m1", "property": "electric field gradients and quadrupole couplings", "method": {"name": "r²SCAN", "program": "dft", "known_error": "In our tests on 74 crystals, 83 quadrupole couplings of various elements lay typically 10% from the measured ones, and within 25% four times in five, though small ones can be far off."}, "notes": ["The gradients are for atoms at rest. Vzz is the tensor's principal value of largest size. A coupling is the size of eQVzz/h, for the isotope's tabulated quadrupole moment Q (Stone, IAEA, INDC(NDS)-0833, 2021). A site's number counts its element's sites in the structure's order."], "caution": "Some of these results are doubtful; see the notes after them.", "structure": {"cell": {"a": 3.245, "c": 11.867}, "sites": [["Ti", "1a", 0, 0, 0], ["Ti", "1a", 0, 0, 0.3052], ["Ti", "1b", "1/3", "2/3", 0.4958], ["Nb", "1b", "1/3", "2/3", 0.8064], ["C", "1c", "2/3", "1/3", 0.4003], ["C", "1c", "2/3", "1/3", 0.9079], ["As", "1a", 0, 0, 0.6486], ["As", "1b", "1/3", "2/3", 0.153]], "relaxed_in": "r²SCAN", "starting_structure": "a calculated one from the Open Quantum Materials Database"}, "values": {"sites": {"Ti1": {"Vzz_1e21_V_per_m2": 0.38, "asymmetry": 0.0, "isotope": "49Ti", "quadrupole_coupling_size_MHz": 2.28, "highest_NQR_line_MHz": 0.488}, "Ti2": {"Vzz_1e21_V_per_m2": -0.15, "asymmetry": 0.0, "isotope": "49Ti", "quadrupole_coupling_size_MHz": 0.911, "highest_NQR_line_MHz": 0.195}, "Ti3": {"Vzz_1e21_V_per_m2": 0.14, "asymmetry": 0.0, "isotope": "49Ti", "quadrupole_coupling_size_MHz": 0.836, "highest_NQR_line_MHz": 0.179}, "Nb": {"Vzz_1e21_V_per_m2": -0.5, "asymmetry": 0.0, "isotope": "93Nb", "quadrupole_coupling_size_MHz": 3.84, "highest_NQR_line_MHz": 0.64}, "C1": {"Vzz_1e21_V_per_m2": 0.18, "asymmetry": 0.0}, "C2": {"Vzz_1e21_V_per_m2": 0.19, "asymmetry": 0.0}, "As1": {"Vzz_1e21_V_per_m2": -6.93, "asymmetry": 0.0, "Vzz_axis": "along c", "isotope": "75As", "quadrupole_coupling_size_MHz": 52.1, "highest_NQR_line_MHz": 26.0}, "As2": {"Vzz_1e21_V_per_m2": -8.65, "asymmetry": 0.0, "Vzz_axis": "along c", "isotope": "75As", "quadrupole_coupling_size_MHz": 65.1, "highest_NQR_line_MHz": 32.5}}}, "ground_state": {"method": "r²SCAN", "program": "dft", "energy_above_hull_meV_per_atom": 11, "magnetic_order": "none"}, "notes_on_the_results": {"notes": ["By Löwdin's projections, As1's p orbital along the axis of Vzz holds 1.33 electrons, and the two across it 1.21 each on average; As2's p orbital along the axis of Vzz holds 1.37 electrons, and the two across it 1.23 each on average. These counts move charge from anions to cations, so they compare only between sites with like neighbours, and to about 0.03 electron. In our tests an imbalance of under 0.2 electron followed the gradient poorly.", "At Ti1, Ti2, Ti3, Nb, C1 and C2, a coarser mesh of k-points may change the gradient by up to a quarter, or by 0.04 × 10²¹ V/m² where it is small."]}, "run_times": {"this_property": ["r²SCAN single point with electric field gradients, 2 runs (8 atoms): 18 s (2,178 k-points) and 33 s (4,375 k-points) on 16 vCPUs (AMD EPYC).", "r²SCAN single point (8 atoms, 972 k-points): 29 s on 4 vCPUs (AMD EPYC).", "Together these used 16 vCPU-minutes."]}}